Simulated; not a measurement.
{"formula": "Li3YSe3", "space_group": "R-3", "property": "band gap", "method": {"name": "HSE06, without phonons or spin–orbit coupling, but for the values that name the coupling", "program": "dft", "known_error": "In our tests on 150 semiconductors to which it gave 1 to 4 eV, HSE06 missed the measured gap by 0.3 eV on average, and was up to about 1 eV too narrow in ionic ones."}, "notes": ["HSE06's band edges were sought on its k-mesh, at points where the ground state's bands lie at or near their edges, and where its own levels pointed to a narrower gap. So a place that symmetry doesn't fix is usually taken from those bands, and is only rough.", "In our tests on 16 gaps under 4 eV, HSE06 with the coupling was 0.2 eV narrower than measured on average, and it can be 1 eV narrower in an ionic crystal.", "Coordinates of k are in the reciprocal axes of the conventional cell."], "structure": {"cell": {"a": 7.294, "c": 20.163}, "sites": [["Li", "18f", 0.0091, 0.3069, 0.1212], ["Y", "6c", 0, 0, 0.3339], ["Se", "18f", 0.0042, 0.3635, 0.9171]], "relaxed_in": "r²SCAN", "starting_structure": "a calculated one from the Alexandria database"}, "values": {"band_gap_eV": 3.41, "gap_type": "indirect", "valence_top_at": "Γ", "conduction_bottom_at": "zone-boundary point k = (0.5, 0, 0.5)", "least_direct_gap_eV": 3.8, "least_direct_gap_at": "near k = (0.35, 0.04, 0.1)", "band_gap_with_spin_orbit_eV": 3.32}, "ground_state": {"method": "r²SCAN", "program": "dft", "energy_above_hull_meV_per_atom": 24, "band_gap_eV": 2.94, "magnetic_order": "none"}, "notes_on_the_results": {"notes": ["The gap with spin–orbit coupling is HSE06's, less the 0.09 eV that the coupling takes from the gap in r²SCAN on this structure."]}, "run_times": {"this_property": ["HSE06 single point with band energies (14 atoms, 50 k-points, bands at 3 k-points): 29 s on 16 vCPUs (Intel Xeon).", "r²SCAN+SOC single point with band energies (14 atoms, 50 k-points, with a search for the band edges over many further k-points): 8 s on 16 vCPUs (AMD EPYC).", "Together these used 9.9 vCPU-minutes.", "Of these, the runs added for a study of the band edges with spin–orbit coupling (methods run: r²SCAN+SOC) used 2.1 vCPU-minutes.", "A calculation may also rest on runs that weren't added for it."]}}